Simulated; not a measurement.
{"formula": "Mg", "space_group": "R-3m", "property": "relaxed structure and formation energy", "method": {"name": "r²SCAN", "program": "dft", "known_error": "On elements in our tests, it missed measured volumes by 1.5% on average. Its competing phases and elements may have used any of our builds. Put on one zero, their energies agreed within 0.13 meV per atom in nine of ten, but about one magnetic run in fifty ended in another state."}, "notes": ["The hull is built from a list of measured and predicted phases of these elements, in the same method. Most of those were relaxed by a learned potential and then loosely by DFT, which in a few left the potential's cell as it was.", "The states at the Fermi level are averaged over about 0.1 eV.", "A label such as Mg1 counts that element's sites, in the structure's order.", "The formation energy is relative to hcp Mg.", "The relaxed crystal is itself among the listed phases, one from the Materials Project."], "caution": "Some of these results are doubtful; see the notes after them.", "structure": {"cell": {"a": 3.179, "c": 23.267}, "sites": [["Mg", "3a", 0, 0, 0], ["Mg", "6c", 0, 0, 0.222]], "relaxed_in": "r²SCAN", "before_relaxation": {"source": "a calculated one from the Alexandria database", "space_group": "C2/m", "cell": {"a": 5.468, "b": 3.16, "c": 8.266, "beta": 103.66}, "sites": [["Mg", "2a", 0, 0, 0], ["Mg", "4i", 0.2225, 0, 0.666]]}}, "values": {"formation_energy_eV_per_atom": 0.005, "energy_above_hull_meV_per_atom": 6, "cohesive_energy_eV_per_atom": 1.71, "band_gap_eV": 0.0, "states_at_fermi_level_per_eV_per_atom": 0.35, "unenhanced_sommerfeld_coefficient_mJ_per_K2_per_mol_of_atoms": 0.83, "density_g_per_cm3": 1.78, "volume_Å3_per_atom": 22.62, "magnetic_order": "none", "dimensions_of_bonding": 3, "is_polar": false, "nearest_neighbours_Å": {"Mg–Mg": 3.16}, "neighbours": {"Mg1": "12 Mg (6 at 3.17 and 6 at 3.18 Å) [cuboctahedron]", "Mg2": "12 Mg (3 at 3.16, 3 at 3.17 and 6 at 3.18 Å) [anticuboctahedron]"}}, "measured": ["Measured on Mg (P63/mmc): Sommerfeld coefficient 1.3 mJ/(K² mol of atoms) (from the heat capacity).", "Measured on Mg (hex, P63/mmc): Sommerfeld coefficient 1.3 mJ/(K²·mol of atoms).", "Measured on Mg (P63/mmc): band gap 0 eV (a metal, no gap).", "Measured on Mg (hex, P63/mmc): band gap 0 eV (a metal, no gap).", "Measured on Mg (P63/mmc): cohesive energy 1.55 eV per atom (298 K).", "Measured on Mg (P63/mmc): cohesive energy 1.5 eV per atom.", "Measured on Mg (P63/mmc): cohesive energy 1.55 eV per atom (heat of sublimation).", "Measured on Mg (hex, P63/mmc): density 1.74 g/cm³.", "Measured on Mg (phase not stated): density 1.74 g/cm³ (hexagonal).", "Measured on Mg (P63/mmc): volume 23.24 Å³/atom (diffraction).", "Measured on Mg (P63/mmc): volume 23.79 Å³/atom (diffraction)."], "notes_on_the_results": {"notes": ["DFT reaches this structure both by itself and after a learned potential has taken the relaxation's first steps. No distortion of lower symmetry was looked for, except any that an order of spins or orbitals brings, so the crystal may be unstable against one.", "The crystal's relaxation began in space group C2/m with 3 atoms in the primitive cell, and ended within 0.03 Å of the higher symmetry of space group R-3m.", "The crystal lies 6 meV per atom above another structure of this formula, a measured one (COD 9012001) in space group P6_3/mmc. That structure has a formation energy of −0.001 eV per atom and 22.6 Å³ per atom, and is listed with 2 atoms in its primitive cell. On its own mesh of k-points, that structure's gap is zero in r²SCAN.", "No moments survive from a start with parallel spins."]}, "run_times": {"relaxation_and_ground_state": ["The learned potential PET-MAD, first guess at the structure, which DFT may not use (3 atoms): 11 s on 4 vCPUs (AMD EPYC).", "r²SCAN single point, 2 runs (3 atoms, 147 k-points, spin-polarised): 10 s each on 4 vCPUs (Intel Xeon).", "r²SCAN relaxation, 3 runs (3 atoms): from 8 s (225 k-points, 4 steps) to 21 s (576 k-points, 8 steps) on 4 vCPUs (Intel Xeon), summing to 47 s.", "r²SCAN relaxation (3 atoms, 3,240 k-points, 6 steps): 25 s on 16 vCPUs (Intel Xeon).", "r²SCAN single point with band energies (3 atoms, 720 k-points, bands at 848 k-points): 19 s on 4 vCPUs (Intel Xeon).", "Together these used 13 vCPU-minutes."]}}